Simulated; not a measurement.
{"formula": "ZnSe", "space_group": "F-43m", "property": "relaxed structure and ground state", "method": {"name": "r²SCAN+D4", "program": "dft", "in_general": "The crystal is relaxed with density functional theory in a plane-wave PAW code, using r²SCAN+D4, with spin. That is r²SCAN, a meta-GGA functional, with the D4 correction for dispersion forces. DFT starts from a learned potential's guess (PET-MAD or PET-OMat) where that lies near the starting structure, and from the starting structure too where the guess goes far. A few collinear magnetic orders are tried wherever a moment survives, and the relaxation keeps the starting symmetry unless such an order lowers it. All this is at 0 K, for perfectly ordered crystals, without zero-point energy, spin–orbit coupling or a Hubbard U. D4 adds an attraction between pairs of atoms, whose strength goes by their elements, their numbers of neighbours and their estimated charges, and a term for triples. For many elements the pairs' strength can change abruptly with the number of neighbours, which put steps of up to 40 meV per atom in the energies of their measured crystals as we scaled the cells. Such steps turned up with Be, Na, Mg, K, Ca, Cr, Mn, Fe, Co, Ni, Rb, Sr, Tc, Ru, Pd, In, Sn, Cs, Ba, Eu, Re, Os, Tl and Pb, though seldom with some of them. Smaller ones, of up to about 7 meV per atom, also turned up with some of the other elements, most often Mo and W."}, "values": {"volume_Å3_per_atom": 22.48, "density_g_per_cm3": 5.33, "formation_energy_eV_per_atom": -0.844, "band_gap_eV": 1.91, "least_direct_gap_eV": 1.91, "magnetic_order": "none"}, "structure": {"cell": {"a": 5.645}, "sites": [["Zn", "4a", 0, 0, 0], ["Se", "4c", 0.25, 0.25, 0.25]], "relaxed_in": "r²SCAN+D4", "starting_structure": "a measured one from the Crystallography Open Database", "before_relaxation": {"space_group": "F-43m", "cell": {"a": 5.668}, "sites": [["Zn", "4a", 0, 0, 0], ["Se", "4c", 0.25, 0.25, 0.25]]}}, "measured": ["Measured at an unlisted temperature: a = 5.668 Å (Wyckoff, Crystal Structures, volume 1, 1963; COD 9008857). The relaxed volume is 1.2% smaller."], "notes_on_the_results": {"notes": ["Relaxed ZnSe: space group F-43m, 2 atoms in the primitive cell, 22.48 Å³ per atom, 5.33 g/cm³", "Neighbours: Zn has 4 Se at 2.44 Å [ZnSe₄ tetrahedron]. Se has 4 Zn at 2.44 Å. The shortest Zn–Zn distance is 3.99 Å.", "Formation energy: −0.844 eV per atom, from hcp Zn (space group P6_3/mmc) and trigonal Se (space group P3_121).", "Magnetism: no moments survive from a start with parallel spins.", "Band gap (r²SCAN+D4): 1.91 eV, direct, at Γ."]}, "run_times": {"this_calculation": ["r²SCAN+D4 single point, 2 runs (2 atoms): 2 s (6×6×6 k-mesh, spin-polarised) and 3 s (1,024 k-points) on 4 vCPUs (Intel Xeon).", "r²SCAN+D4 relaxation (2 atoms, 6×6×6 k-mesh, 4 steps): 6 s on 4 vCPUs (Intel Xeon).", "r²SCAN+D4 single point with band energies, 2 runs (2 atoms, 6×6×6 k-mesh): 1 s (bands at 2 k-points) and 2 s (bands at 68 k-points) on 4 vCPUs (Intel Xeon).", "Together these used 56 vCPU-seconds."]}}